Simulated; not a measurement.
{"formula": "FeAu4", "space_group": "I4/mmm", "property": "magnetic ground state among collinear orders", "method": {"name": "r²SCAN", "program": "dft", "known_error": "On metals of V to Ni other than oxides and halides in our tests, it told rightly whether a magnet has a net moment or is an antiferromagnet in 82 of 96, made strong magnets' net moments 14% too large on average, and gave moments to 13 of 22 that have no magnetic order. Its competing phases and elements may have used any of our builds. Put on one zero, their energies agreed within 0.13 meV per atom in nine of ten, but about one magnetic run in fifty ended in another state."}, "notes": ["The moments are spins alone, and a site's is that within a sphere whose radius is about 0.4 of its atom's shortest bond.", "A label such as Au2 counts that element's sites, in the structure's order.", "The values with spin–orbit coupling rest on a further run, with no atom moved and the spins started along c. All the others leave it out.", "Moments that are too large can reverse the polarisation's sign, as they do in iron.", "r²SCAN puts the magnetic metals Cr, Fe and Co too low in energy beside many of their compounds, so one that has been made can seem unstable, most of all where that element is among its competing phases.", "In our tests r²SCAN made most magnetic metals' net moments too large, a few by over half. A weak moment can be several times too large, and even a large one may not be real."], "caution": "Some of these results are doubtful; see the notes after them.", "values": {"magnetic_order": "ferromagnetic", "kind_of_order_is_decided_in_this_method": true, "net_moment_μB_per_formula_unit": 3.22, "magnetisation_T": 0.45, "site_moments_μB": {"Fe": 3.28, "Au2": 0.03}, "spin_polarisation_at_fermi_level_percent": -36, "with_spin_orbit": {"sizes_of_spin_moments_μB": {"Fe": 3.3}, "net_spin_moment_μB_per_formula_unit": 3.29}, "without_it_on_the_same_k_points": {"sizes_of_spin_moments_μB": {"Fe": 3.3}, "net_spin_moment_μB_per_formula_unit": 3.29}, "list_of_orders": [{"order": "spins opposed in none of the Fe–Fe pairs at 2.86 Å and all at 10.33 Å", "energy_meV_per_magnetic_atom": -3.7}, {"order": "spins opposed in none of the Fe–Fe pairs at 2.86 Å and half at 10.33 Å", "energy_meV_per_magnetic_atom": -3.3}, {"order": "parallel spins", "energy_meV_per_magnetic_atom": 0}, {"order": "spins opposed in 1/4 of the Fe–Fe pairs at 2.86 Å and 3/4 at 10.33 Å", "energy_meV_per_magnetic_atom": 85}, {"order": "spins opposed in all of the Fe–Fe pairs at 2.86 Å and half at 10.33 Å", "energy_meV_per_magnetic_atom": 291}]}, "measured": ["Measured on FeAu4 (alloy, Fm-3m): saturation moment per atom 0.52 μB (saturation magnetisation at 5 K)."], "structure": {"cell": {"a": 2.872, "c": 20.126}, "sites": [["Fe", "2a", 0, 0, 0], ["Au", "4e", 0, 0, 0.1975], ["Au", "4e", 0, 0, 0.4096]], "relaxed_in": "r²SCAN", "starting_structure": "a calculated one from the Alexandria database"}, "ground_state": {"method": "r²SCAN", "program": "dft", "energy_above_hull_meV_per_atom": 31}, "notes_on_the_results": {"notes": ["By their coarse meshes of k-points, the list's energies can be several meV off.", "The polarisation is averaged over about 0.1 eV, and is negative since it favours the minority spin.", "This is the lowest state found from nine collinear starts. The list's distances and energies, per Fe, are from rougher runs with fewer k-points, on the structure relaxed from parallel spins. With the full k-points, and relaxed only where that promised a gain, the best other state lies 11.4 meV per Fe higher. The list leaves out further states, from +87 up."]}}